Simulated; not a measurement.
{"material": "monolayer MoSSe (S side down) on Co(10-10)", "family": "contacts to monolayer semiconductors", "design": {"channel": "S-down-MoSSe", "contact": "Co", "face": "(10-10)"}, "system": "monolayer MoSSe (S side down) on Co(10-10)", "channel": "MoSSe (S side down)", "contact": "Co", "contact_structure": "hcp", "contact_face": "(10-10)", "method": "One unstrained sheet on a slab of the contact, relaxed in r²SCAN+rVV10 by our DFT code, with 0.1 eV of Gaussian smearing, from a structure that the learned potential PET-MAD had chosen and relaxed. The free sheet's HSE06 band edges, with spin–orbit shifts from r²SCAN in VASP, are placed by the electrostatic potential at the sheet's innermost atoms. The values are the cells' weighted mean.", "check_against_measurements": {"summary": "Against published spectra of 18 monolayers on clean conductors (such as those of Bruix et al.), hole barriers were 0.20 eV off (root mean square, and 0.64 at worst), and the change from one channel to another 0.13 eV off, while three monolayer transistors' electron barriers (Xing et al. and Liu et al.) were 0.16 to 0.63 eV under the calculated ones. The change from one contact to another is much less sure: in those spectra it was 0.23 eV off, no better than predicting no change (0.20), and in devices, mostly of thicker flakes that were calculated as one sheet, it was 0.34 eV off against 0.42, a gain that rests on one laboratory's series, with only 5 of 14 large calculated changes measured at half their size or more. One more measured contact gave no result, as its relaxation didn't settle. A later comparison, with one spectrum each of MoSSe, WSSe, PtTe₂, phosphorene, arsenene and PbI₂ (such as that of Sakano et al.), was worse: their hole barriers were 0.38 eV off (0.73 for phosphorene), and a change of channel 0.41 eV, against 0.73 for predicting none. Beyond those, only the dichalcogenides of Mo and W, PtSe₂, InSe and GaSe were compared. The other properties, the metallic compounds and most of the other contacts weren't.", "properties": {"electron barrier": {"bar": "missed, with an error of 0.23 eV in a change of contact in spectra, against 0.20 for predicting no change, though it met the bar in devices and, over all the spectra, for a change of channel", "least_change_taken_as_resolved": "0.45 eV"}, "hole barrier": {"bar": "missed, with an error of 0.23 eV in a change of contact in spectra, against 0.20 for predicting no change, though it met the bar in devices and, over all the spectra, for a change of channel", "least_change_taken_as_resolved": "0.45 eV"}}, "failed": {"a barrier's change between two contacts, against spectra": "an error in a change of 0.23 eV, against a bar of 0.40 and 0.20 for predicting no change, though it beat that against devices"}}, "limits": "This is an ideal, clean and static contact to an undoped sheet, unlike a metal that is evaporated straight onto one. The free sheet's edges are moved rigidly, which leaves out the contact's screening of the gap and the mixing of their states. Barriers read from transistors can be far lower. Only pure Fe, Co and Ni have spin, and no charge density wave is looked for, though a contact's free top layer can relax into one. The sheet can shift one thin slab's work function by up to about 0.3 eV.", "notes": ["its edges are moved with the potential at its middle, so once carriers enter a band that lies on one side, the barriers can be off by about 0.3 eV"], "caution": "Some of these results are doubtful; see the notes after them.", "definitions": "The electron barrier is the sheet's conduction edge less the Fermi level, and the hole barrier the Fermi level less its valence edge. The spacing is between the two facing planes of atoms. The work of separation parts the two without letting either relax.", "free_sheet": {"structure": "Janus 2H", "lattice_A": [3.237, 3.237], "ionisation_energy_eV": 6.376, "electron_affinity_eV": 4.429}, "values": {"electron_barrier_eV": 0.564, "hole_barrier_eV": 1.383, "work_function_of_slab_underside_eV": 4.804, "vacuum_level_change_on_adding_sheet_eV": -0.6, "rigid_work_of_separation_J_per_m2": 1.375, "spacing_between_outer_planes_A": 1.947}, "cells": [{"contact_thickness": "8 planes", "contact_strains": [0.0236, -0.0014], "area_A2": 90.72, "weight": 0.5, "values": {"electron_barrier_eV": 0.561, "hole_barrier_eV": 1.386, "work_function_of_slab_underside_eV": 4.827, "vacuum_level_change_on_adding_sheet_eV": -0.63, "rigid_work_of_separation_J_per_m2": 1.372, "spacing_between_outer_planes_A": 1.941}, "largest_force_eV_per_A": 0.099, "structure_from_learned_potential": {"cell_A": [[-6.473, 0.0, 0.0], [-1.618, -14.015, 0.0], [0.0, 0.0, 25.754]], "symbols": ["Mo", "S", "Se", "Mo", "S", "Se", "Mo", "S", "Se", "Mo", "S", "Se", "Mo", "S", "Se", "Mo", "S", "Se", "Mo", "S", "Se", "Mo", "S", "Se", "Mo", "S", "Se", "Mo", "S", "Se", "Co", "Co", "Co", "Co", "Co", "Co", "Co", "Co", "Co", "Co", "Co", "Co", "Co", "Co", "Co", "Co", "Co", "Co", "Co", "Co", "Co", "Co", "Co", "Co", "Co", "Co", "Co", "Co", "Co", "Co", "Co", "Co", "Co", "Co", "Co", "Co", "Co", "Co", "Co", "Co", "Co", "Co", "Co", "Co", "Co", "Co", "Co", "Co", "Co", "Co", "Co", "Co", "Co", "Co", "Co", "Co", "Co", "Co", "Co", "Co", "Co", "Co", "Co", "Co", "Co", "Co", "Co", "Co", "Co", "Co", "Co", "Co"], "positions_A": [[-12.033, -12.227, 17.067], [-12.005, -10.401, 15.522], [-12.039, -10.274, 18.628], [-8.739, -12.154, 17.04], [-8.85, -10.396, 15.268], [-8.749, -10.256, 18.676], [-10.352, -9.422, 16.95], [-10.315, -7.58, 15.394], [-10.376, -7.466, 18.516], [-11.986, -6.566, 16.773], [-11.875, -4.629, 15.132], [-11.961, -4.738, 18.476], [-7.204, -9.394, 16.884], [-7.159, -7.515, 15.209], [-7.097, -7.488, 18.507], [-8.709, -6.577, 16.848], [-8.746, -4.747, 15.151], [-8.701, -4.72, 18.505], [-10.333, -3.786, 16.856], [-10.328, -1.84, 15.476], [-10.337, -1.971, 18.627], [-7.091, -3.792, 16.8], [-7.086, -1.831, 15.332], [-7.114, -2.021, 18.614], [-8.709, -0.972, 16.99], [-8.757, 0.937, 15.571], [-8.741, 0.881, 18.718], [-5.517, -0.977, 17.017], [-5.563, 0.872, 15.48], [-5.543, 0.859, 18.754], [-1.033, -9.344, 13.873], [-3.651, -12.542, 13.553], [-0.58, -4.623, 13.66], [-3.092, -7.822, 13.476], [-5.506, -10.864, 13.507], [0.072, 0.074, 13.618], [-2.583, -3.091, 13.586], [-5.019, -6.308, 13.747], [-4.445, -1.52, 13.501], [-1.331, -11.66, 12.996], [-2.223, -0.785, 12.957], [-0.803, -7.033, 13.084], [-3.245, -10.182, 13.088], [-5.846, -13.206, 12.989], [-0.295, -2.256, 13.149], [-2.787, -5.451, 13.06], [-5.32, -8.566, 12.965], [-4.809, -3.902, 13.052], [-6.563, -10.122, 11.586], [-2.607, -13.236, 11.586], [-6.024, -5.45, 11.586], [-2.068, -8.565, 11.586], [-4.585, -11.679, 11.586], [-5.484, -0.779, 11.586], [-1.528, -3.893, 11.586], [-4.046, -7.008, 11.586], [-3.506, -2.336, 11.586], [-6.833, -12.458, 10.983], [-1.259, -1.557, 10.983], [-6.294, -7.786, 10.983], [-2.338, -10.901, 10.983], [-4.855, -14.015, 10.983], [-5.754, -3.114, 10.983], [-1.798, -6.229, 10.983], [-4.316, -9.343, 10.983], [-3.776, -4.672, 10.983], [-5.574, -10.901, 9.542], [-1.618, -14.015, 9.542], [-5.035, -6.229, 9.542], [-1.079, -9.343, 9.542], [-3.596, -12.458, 9.542], [-4.495, -1.557, 9.542], [-0.539, -4.672, 9.542], [-3.057, -7.786, 9.542], [-2.517, -3.114, 9.542], [-5.844, -13.236, 8.941], [-0.27, -2.336, 8.941], [-5.304, -8.565, 8.941], [-1.349, -11.679, 8.941], [-2.248, -0.779, 8.941], [-4.765, -3.893, 8.941], [-0.809, -7.008, 8.941], [-3.327, -10.122, 8.941], [-2.787, -5.45, 8.941], [-4.585, -11.679, 7.484], [-5.484, -0.779, 7.484], [-4.046, -7.008, 7.484], [-6.563, -10.122, 7.484], [-2.607, -13.236, 7.484], [-3.506, -2.336, 7.484], [-6.024, -5.45, 7.484], [-2.068, -8.565, 7.484], [-1.528, -3.893, 7.484], [-4.855, -14.015, 7.0], [-5.754, -3.114, 7.0], [-4.316, -9.343, 7.0], [-6.833, -12.458, 7.0], [-1.259, -1.557, 7.0], [-3.776, -4.672, 7.0], [-6.294, -7.786, 7.0], [-2.338, -10.901, 7.0], [-1.798, -6.229, 7.0]]}, "structure_after_dft": {"cell_A": [[-6.473, 0.0, 0.0], [-1.618, -14.015, 0.0], [0.0, 0.0, 25.754]], "symbols": ["Mo", "S", "Se", "Mo", "S", "Se", "Mo", "S", "Se", "Mo", "S", "Se", "Mo", "S", "Se", "Mo", "S", "Se", "Mo", "S", "Se", "Mo", "S", "Se", "Mo", "S", "Se", "Mo", "S", "Se", "Co", "Co", "Co", "Co", "Co", "Co", "Co", "Co", "Co", "Co", "Co", "Co", "Co", "Co", "Co", "Co", "Co", "Co", "Co", "Co", "Co", "Co", "Co", "Co", "Co", "Co", "Co", "Co", "Co", "Co", "Co", "Co", "Co", "Co", "Co", "Co", "Co", "Co", "Co", "Co", "Co", "Co", "Co", "Co", "Co", "Co", "Co", "Co", "Co", "Co", "Co", "Co", "Co", "Co", "Co", "Co", "Co", "Co", "Co", "Co", "Co", "Co", "Co", "Co", "Co", "Co", "Co", "Co", "Co", "Co", "Co", "Co"], "positions_A": [[-12.074, -12.279, 17.271], [-12.028, -10.452, 15.699], [-12.059, -10.35, 18.894], [-8.804, -12.235, 17.264], [-8.821, -10.406, 15.625], [-8.784, -10.336, 18.908], [-10.4, -9.473, 17.202], [-10.377, -7.649, 15.605], [-10.411, -7.529, 18.793], [-12.06, -6.661, 17.069], [-11.99, -4.786, 15.46], [-12.031, -4.793, 18.752], [-7.198, -9.434, 17.154], [-7.207, -7.585, 15.468], [-7.168, -7.547, 18.801], [-8.754, -6.638, 17.095], [-8.774, -4.763, 15.443], [-8.78, -4.773, 18.763], [-10.408, -3.852, 17.096], [-10.443, -1.904, 15.656], [-10.415, -2.026, 18.86], [-7.166, -3.824, 17.081], [-7.172, -1.905, 15.588], [-7.199, -2.046, 18.874], [-8.785, -1.036, 17.201], [-8.816, 0.867, 15.735], [-8.81, 0.808, 18.94], [-5.601, -1.04, 17.242], [-5.616, 0.817, 15.718], [-5.596, 0.805, 18.965], [-1.145, -9.385, 13.769], [-3.614, -12.49, 13.655], [-0.561, -4.668, 13.724], [-3.114, -7.788, 13.578], [-5.556, -10.86, 13.607], [0.075, 0.048, 13.68], [-2.534, -3.139, 13.631], [-5.032, -6.204, 13.693], [-4.431, -1.556, 13.589], [-1.323, -11.684, 12.98], [-2.229, -0.751, 12.961], [-0.815, -7.052, 13.095], [-3.299, -10.162, 13.007], [-5.827, -13.222, 12.994], [-0.295, -2.281, 13.102], [-2.794, -5.438, 13.022], [-5.306, -8.588, 12.962], [-4.82, -3.883, 12.982], [-6.563, -10.122, 11.586], [-2.607, -13.236, 11.586], [-6.024, -5.45, 11.586], [-2.068, -8.565, 11.586], [-4.585, -11.679, 11.586], [-5.484, -0.779, 11.586], [-1.528, -3.893, 11.586], [-4.046, -7.008, 11.586], [-3.506, -2.336, 11.586], [-6.833, -12.458, 10.928], [-1.259, -1.557, 10.928], [-6.294, -7.786, 10.928], [-2.338, -10.901, 10.928], [-4.855, -14.015, 10.928], [-5.754, -3.114, 10.928], [-1.798, -6.229, 10.928], [-4.316, -9.343, 10.928], [-3.776, -4.672, 10.928], [-5.574, -10.901, 9.455], [-1.618, -14.015, 9.455], [-5.035, -6.229, 9.455], [-1.079, -9.343, 9.455], [-3.596, -12.458, 9.455], [-4.495, -1.557, 9.455], [-0.539, -4.672, 9.455], [-3.057, -7.786, 9.455], [-2.517, -3.114, 9.455], [-5.844, -13.236, 8.802], [-0.27, -2.336, 8.802], [-5.304, -8.565, 8.802], [-1.349, -11.679, 8.802], [-2.248, -0.779, 8.802], [-4.765, -3.893, 8.802], [-0.809, -7.008, 8.802], [-3.327, -10.122, 8.802], [-2.787, -5.45, 8.802], [-4.585, -11.679, 7.349], [-5.484, -0.779, 7.349], [-4.046, -7.008, 7.349], [-6.563, -10.122, 7.349], [-2.607, -13.236, 7.349], [-3.506, -2.336, 7.349], [-6.024, -5.45, 7.349], [-2.068, -8.565, 7.349], [-1.528, -3.893, 7.349], [-4.855, -14.015, 6.782], [-5.754, -3.114, 6.782], [-4.316, -9.343, 6.782], [-6.833, -12.458, 6.782], [-1.259, -1.557, 6.782], [-3.776, -4.672, 6.782], [-6.294, -7.786, 6.782], [-2.338, -10.901, 6.782], [-1.798, -6.229, 6.782]]}}, {"contact_thickness": "10 planes", "contact_strains": [0.0236, -0.0014], "area_A2": 90.72, "weight": 0.5, "values": {"electron_barrier_eV": 0.567, "hole_barrier_eV": 1.38, "work_function_of_slab_underside_eV": 4.781, "vacuum_level_change_on_adding_sheet_eV": -0.571, "rigid_work_of_separation_J_per_m2": 1.379, "spacing_between_outer_planes_A": 1.952}, "largest_force_eV_per_A": 0.031, "structure_from_learned_potential": {"cell_A": [[-6.473, 0.0, 0.0], [-1.618, -14.015, 0.0], [0.0, 0.0, 27.822]], "symbols": ["Mo", "S", "Se", "Mo", "S", "Se", "Mo", "S", "Se", "Mo", "S", "Se", "Mo", "S", "Se", "Mo", "S", "Se", "Mo", "S", "Se", "Mo", "S", "Se", "Mo", "S", "Se", "Mo", "S", "Se", "Co", "Co", "Co", "Co", "Co", "Co", "Co", "Co", "Co", "Co", "Co", "Co", "Co", "Co", "Co", "Co", "Co", "Co", "Co", "Co", "Co", "Co", "Co", "Co", "Co", "Co", "Co", "Co", "Co", "Co", "Co", "Co", "Co", "Co", "Co", "Co", "Co", "Co", "Co", "Co", "Co", "Co", "Co", "Co", "Co", "Co", "Co", "Co", "Co", "Co", "Co", "Co", "Co", "Co", "Co", "Co", "Co", "Co", "Co", "Co", "Co", "Co", "Co", "Co", "Co", "Co", "Co", "Co", "Co", "Co", "Co", "Co", "Co", "Co", "Co", "Co", "Co", "Co", "Co", "Co", "Co", "Co", "Co", "Co", "Co", "Co", "Co", "Co", "Co", "Co"], "positions_A": [[-7.271, -12.809, 18.912], [-7.309, -10.979, 17.214], [-7.264, -10.953, 20.569], [-4.077, -12.798, 18.837], [-3.962, -10.86, 17.196], [-4.052, -10.97, 20.54], [-5.655, -10.024, 18.864], [-5.653, -8.062, 17.395], [-5.681, -8.255, 20.68], [-7.274, -7.203, 19.057], [-7.324, -5.295, 17.638], [-7.308, -5.351, 20.785], [-2.423, -10.017, 18.921], [-2.422, -8.07, 17.544], [-2.43, -8.203, 20.694], [-4.085, -7.209, 19.085], [-4.131, -5.36, 17.55], [-4.11, -5.373, 20.822], [-5.688, -4.37, 19.108], [-5.797, -2.612, 17.335], [-5.696, -2.472, 20.743], [-2.508, -4.444, 19.134], [-2.479, -2.618, 17.59], [-2.513, -2.49, 20.694], [-4.151, -1.61, 18.949], [-4.104, 0.269, 17.27], [-4.042, 0.296, 20.572], [-0.824, -1.639, 19.015], [-0.787, 0.202, 17.461], [-0.847, 0.319, 20.58], [-1.143, -9.32, 15.652], [-3.579, -12.538, 15.811], [-0.597, -4.758, 15.621], [-3.007, -7.749, 15.569], [-5.613, -10.853, 15.727], [-0.034, -0.038, 15.544], [-2.451, -3.08, 15.574], [-4.961, -6.154, 15.685], [-4.451, -1.56, 15.941], [-1.346, -11.68, 15.116], [-2.263, -0.781, 15.02], [-0.785, -7.015, 15.013], [-3.368, -10.132, 15.107], [-5.837, -13.264, 15.14], [-0.19, -2.397, 15.142], [-2.79, -5.422, 15.043], [-5.33, -8.486, 15.204], [-4.749, -3.875, 15.05], [-6.563, -10.122, 13.662], [-2.607, -13.236, 13.662], [-6.024, -5.45, 13.662], [-2.068, -8.565, 13.662], [-4.585, -11.679, 13.662], [-5.484, -0.779, 13.662], [-1.528, -3.893, 13.662], [-4.046, -7.008, 13.662], [-3.506, -2.336, 13.662], [-6.833, -12.458, 13.043], [-1.259, -1.557, 13.043], [-6.294, -7.786, 13.043], [-2.338, -10.901, 13.043], [-4.855, -14.015, 13.043], [-5.754, -3.114, 13.043], [-1.798, -6.229, 13.043], [-4.316, -9.343, 13.043], [-3.776, -4.672, 13.043], [-5.574, -10.901, 11.605], [-1.618, -14.015, 11.605], [-5.035, -6.229, 11.605], [-1.079, -9.343, 11.605], [-3.596, -12.458, 11.605], [-4.495, -1.557, 11.605], [-0.539, -4.672, 11.605], [-3.057, -7.786, 11.605], [-2.517, -3.114, 11.605], [-5.844, -13.236, 10.983], [-0.27, -2.336, 10.983], [-5.304, -8.565, 10.983], [-1.349, -11.679, 10.983], [-2.248, -0.779, 10.983], [-4.765, -3.893, 10.983], [-0.809, -7.008, 10.983], [-3.327, -10.122, 10.983], [-2.787, -5.45, 10.983], [-4.585, -11.679, 9.553], [-5.484, -0.779, 9.553], [-4.046, -7.008, 9.553], [-6.563, -10.122, 9.553], [-2.607, -13.236, 9.553], [-3.506, -2.336, 9.553], [-6.024, -5.45, 9.553], [-2.068, -8.565, 9.553], [-1.528, -3.893, 9.553], [-4.855, -14.015, 8.935], [-5.754, -3.114, 8.935], [-4.316, -9.343, 8.935], [-6.833, -12.458, 8.935], [-1.259, -1.557, 8.935], [-3.776, -4.672, 8.935], [-6.294, -7.786, 8.935], [-2.338, -10.901, 8.935], [-1.798, -6.229, 8.935], [-3.596, -12.458, 7.492], [-4.495, -1.557, 7.492], [-3.057, -7.786, 7.492], [-5.574, -10.901, 7.492], [-1.618, -14.015, 7.492], [-2.517, -3.114, 7.492], [-5.035, -6.229, 7.492], [-1.079, -9.343, 7.492], [-0.539, -4.672, 7.492], [-2.248, -0.779, 7.0], [-4.765, -3.893, 7.0], [-3.327, -10.122, 7.0], [-5.844, -13.236, 7.0], [-0.27, -2.336, 7.0], [-2.787, -5.45, 7.0], [-5.304, -8.565, 7.0], [-1.349, -11.679, 7.0], [-0.809, -7.008, 7.0]]}, "structure_after_dft": {"cell_A": [[-6.473, 0.0, 0.0], [-1.618, -14.015, 0.0], [0.0, 0.0, 27.822]], "symbols": ["Mo", "S", "Se", "Mo", "S", "Se", "Mo", "S", "Se", "Mo", "S", "Se", "Mo", "S", "Se", "Mo", "S", "Se", "Mo", "S", "Se", "Mo", "S", "Se", "Mo", "S", "Se", "Mo", "S", "Se", "Co", "Co", "Co", "Co", "Co", "Co", "Co", "Co", "Co", "Co", "Co", "Co", "Co", "Co", "Co", "Co", "Co", "Co", "Co", "Co", "Co", "Co", "Co", "Co", "Co", "Co", "Co", "Co", "Co", "Co", "Co", "Co", "Co", "Co", "Co", "Co", "Co", "Co", "Co", "Co", "Co", "Co", "Co", "Co", "Co", "Co", "Co", "Co", "Co", "Co", "Co", "Co", "Co", "Co", "Co", "Co", "Co", "Co", "Co", "Co", "Co", "Co", "Co", "Co", "Co", "Co", "Co", "Co", "Co", "Co", "Co", "Co", "Co", "Co", "Co", "Co", "Co", "Co", "Co", "Co", "Co", "Co", "Co", "Co", "Co", "Co", "Co", "Co", "Co", "Co"], "positions_A": [[-7.303, -12.87, 19.198], [-7.324, -11.002, 17.536], [-7.329, -11.0, 20.861], [-4.129, -12.894, 19.172], [-4.066, -11.024, 17.554], [-4.107, -11.019, 20.846], [-5.718, -10.057, 19.174], [-5.723, -8.138, 17.677], [-5.749, -8.276, 20.964], [-7.334, -7.267, 19.291], [-7.366, -5.362, 17.825], [-7.359, -5.428, 21.033], [-2.483, -10.085, 19.188], [-2.518, -8.139, 17.743], [-2.492, -8.257, 20.948], [-4.151, -7.272, 19.33], [-4.167, -5.412, 17.809], [-4.145, -5.431, 21.059], [-5.735, -4.453, 19.36], [-5.748, -2.62, 17.732], [-5.716, -2.559, 21.014], [-2.531, -4.495, 19.366], [-2.489, -2.665, 17.802], [-2.513, -2.573, 20.998], [-4.128, -1.655, 19.266], [-4.133, 0.189, 17.593], [-4.096, 0.239, 20.908], [-0.857, -1.691, 19.305], [-0.831, 0.131, 17.705], [-0.866, 0.254, 20.897], [-1.095, -9.368, 15.722], [-3.596, -12.433, 15.774], [-0.555, -4.703, 15.744], [-2.99, -7.781, 15.677], [-5.591, -10.895, 15.816], [-0.068, -0.006, 15.674], [-2.498, -3.073, 15.702], [-4.956, -6.179, 15.771], [-4.559, -1.587, 15.832], [-1.355, -11.67, 15.117], [-2.255, -0.797, 15.053], [-0.788, -6.982, 15.053], [-3.382, -10.112, 15.076], [-5.854, -13.272, 15.172], [-0.25, -2.377, 15.097], [-2.768, -5.433, 15.083], [-5.329, -8.509, 15.194], [-4.74, -3.894, 15.073], [-6.563, -10.122, 13.674], [-2.607, -13.236, 13.674], [-6.024, -5.45, 13.674], [-2.068, -8.565, 13.674], [-4.585, -11.679, 13.674], [-5.484, -0.779, 13.674], [-1.528, -3.893, 13.674], [-4.046, -7.008, 13.674], [-3.506, -2.336, 13.674], [-6.833, -12.458, 13.01], [-1.259, -1.557, 13.01], [-6.294, -7.786, 13.01], [-2.338, -10.901, 13.01], [-4.855, -14.015, 13.01], [-5.754, -3.114, 13.01], [-1.798, -6.229, 13.01], [-4.316, -9.343, 13.01], [-3.776, -4.672, 13.01], [-5.574, -10.901, 11.548], [-1.618, -14.015, 11.548], [-5.035, -6.229, 11.548], [-1.079, -9.343, 11.548], [-3.596, -12.458, 11.548], [-4.495, -1.557, 11.548], [-0.539, -4.672, 11.548], [-3.057, -7.786, 11.548], [-2.517, -3.114, 11.548], [-5.844, -13.236, 10.9], [-0.27, -2.336, 10.9], [-5.304, -8.565, 10.9], [-1.349, -11.679, 10.9], [-2.248, -0.779, 10.9], [-4.765, -3.893, 10.9], [-0.809, -7.008, 10.9], [-3.327, -10.122, 10.9], [-2.787, -5.45, 10.9], [-4.585, -11.679, 9.431], [-5.484, -0.779, 9.431], [-4.046, -7.008, 9.431], [-6.563, -10.122, 9.431], [-2.607, -13.236, 9.431], [-3.506, -2.336, 9.431], [-6.024, -5.45, 9.431], [-2.068, -8.565, 9.431], [-1.528, -3.893, 9.431], [-4.855, -14.015, 8.782], [-5.754, -3.114, 8.782], [-4.316, -9.343, 8.782], [-6.833, -12.458, 8.782], [-1.259, -1.557, 8.782], [-3.776, -4.672, 8.782], [-6.294, -7.786, 8.782], [-2.338, -10.901, 8.782], [-1.798, -6.229, 8.782], [-3.596, -12.458, 7.323], [-4.495, -1.557, 7.323], [-3.057, -7.786, 7.323], [-5.574, -10.901, 7.323], [-1.618, -14.015, 7.323], [-2.517, -3.114, 7.323], [-5.035, -6.229, 7.323], [-1.079, -9.343, 7.323], [-0.539, -4.672, 7.323], [-2.248, -0.779, 6.764], [-4.765, -3.893, 6.764], [-3.327, -10.122, 6.764], [-5.844, -13.236, 6.764], [-0.27, -2.336, 6.764], [-2.787, -5.45, 6.764], [-5.304, -8.565, 6.764], [-1.349, -11.679, 6.764], [-0.809, -7.008, 6.764]]}}], "notes_on_the_results": {"notes": ["the sheet is polar, so its ionisation energy and affinity are those of the side that faces the contact; on the free sheet's far side the vacuum level differs from that side's by −0.74 eV, in r²SCAN", "the sheet is chemically bound, by over 1 J/m², so mixed states may lie in its gap, and the barriers only say where the free sheet's edges would lie"]}, "run_times": ["starting structure from the learned potential PET-MAD, 2 runs (102 to 120 atoms): 95 to 126 s each on 16 vCPUs (AMD EPYC).", "r²SCAN+rVV10 relaxation in our DFT code, 2 runs (102 to 120 atoms): 5,265 to 5,594 s each on 60 vCPUs (AMD EPYC, Intel Xeon).", "r²SCAN+rVV10 single point in our DFT code, 2 runs (102 to 120 atoms): 2,079 to 6,533 s each on 60 vCPUs (Intel Xeon).", "r²SCAN+rVV10 single points on the whole and its two parts in our DFT code, 2 runs (102 to 120 atoms): 1,377 to 2,777 s each on 60 vCPUs (Intel Xeon)."]}